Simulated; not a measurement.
{"step": "CH3CC* → CH2CC* + H*", "face": "Mo(321)", "about": "Part of a network of reactions for the thermal atomic layer deposition of Mo on itself. The slab was cut from the crystal at rev-vdW-DF2's lattice (a = 3.149 Å), and is 8.2 Å thick, with its lowest 45% of atoms held. It has narrow (110) terraces, between close-packed steps. In rev-vdW-DF2's tests of this slab with Cl, CO and an adatom, a finer k-mesh than the energies' moved an energy of adsorption by up to 0.02 eV (0.9%), a wider cell (where the site was the same) by 0.010 eV (0.5%), and more held layers by 0.007 eV (0.4%), where the percentages are of those energies' mean size.", "method": "Plane-wave PAW DFT in our DFT code. rev-vdW-DF2 made the structures and vibrations, from starts that learned potentials proposed, and r²SCAN+rVV10, optB88-vdW and RPBE are single points on those structures. optB88-vdW is close kin to rev-vdW-DF2, so their agreement shows little, and RPBE has no dispersion, so it binds large fragments too weakly. A star marks what is adsorbed. Each fragment is alone in its cell on a clean face, where a film that grows is crowded and rough. Energies are electronic, with no zero-point energy unless they say so. The slab is Mo66, with its lowest 30 atoms held, in a cell of 1.11 nm² by 25 Å, with a dipole correction. Its k-mesh is 2×2 shifted for structures and 3×3 for energies, which are extrapolated from a Gaussian smearing of 0.2 eV. Each energy had a search for lower electronic states. rev-vdW-DF2's also tested for a magnet, and the other methods have spin only where it found one. Wavenumbers are with the slab held still, so by the reduced mass the stretch of a bond to one of its atoms is too low, by up to about half where that atom is much the lighter. Reactants and products are each at their lowest found, and apart, from runs that aren't among those timed here. Atoms count as bonded within 1.22 times the sum of their covalent radii plus 0.1 Å, and hollows of different stacking aren't told apart.", "search": "The learned potential PET-MAD began 18 scans and 40 guesses with the bonds half made, and refined the lowest, which it also tried at 24 other places. Another learned potential climbed from 32 copies of the lowest tops. DFT tried 2 of the lowest paths, and a lower one may exist. Moves between sites and conformers are taken to be faster than the step. One calculator jumped between all these structures, which is the likely cause of any warning on its trajectory's energy.", "known_errors": ["Against 15 barriers of small molecules on Ru, Rh, Ir and NiAl, derived from measurements (three are those of functionals that match molecular beams, one of them RPBE), the mean absolute error was 0.41 eV (46% of the mean size) in rev-vdW-DF2, 0.50 (55%) in r²SCAN+rVV10, 0.35 (39%) in optB88-vdW and 0.16 (18%) in RPBE. On average rev-vdW-DF2 put the 7 from the gas 0.56 eV (77%) too low, the 5 splittings on the surface 0.29 eV (31%) too low and the 3 recombinations 0.28 eV (22%) too high. In rev-vdW-DF2, 29 differences between them of over 0.2 eV (0.87 on average) were 58% off, and 86% had the right sign. So rev-vdW-DF2 missed our pass mark (0.2 eV and 25%, with differences under 50% off and 85% right in sign). RPBE met it. Trends between faces are barely tested. No measured case had a halogen, a precursor or a large ligand, or was on Mo or a silicide.", "A random 162 steps were searched again on PET-MAD alone, about three times as hard and from another seed. In rev-vdW-DF2 its top was over 0.1 eV lower (about 14% of a typical barrier) in 24, and that much higher in 11. Only 10 of the lower ones were converged saddles that lead to the products, and those were at most 0.5 eV lower.", "As a test of the program alone, VASP made r²SCAN+rVV10 single points on the same structures for 1099 steps of smaller fragments without spin. Its barriers differed from our DFT code's by a mean 0.004 eV (0.6% of their mean size), and by at most 0.03."], "outcome": "The top is a saddle that was converged on DFT's forces, with a negative curvature along its mode. DFT relaxations from its two sides gave the structures before and after it. Those could stop at 0.05 eV/Å, so either may be a shelf and no true minimum.", "top_above_the_reactants_eV": {"rev-vdW-DF2": 0.47, "r²SCAN+rVV10": 0.44, "optB88-vdW": 0.52, "RPBE": 0.51, "range": "0.08 eV, 16% of their mean size (0.08 eV without RPBE)"}, "reaction_energy_eV": {"rev-vdW-DF2": -0.21, "r²SCAN+rVV10": -0.31, "optB88-vdW": -0.23, "RPBE": -0.23, "range": "0.10 eV, 41% of their mean size (0.10 eV without RPBE)", "signs": "agree"}, "rates": {"about": "By transition-state theory, at kT/h over the highest in free energy of the top and the two sides, with no tunnelling, diffusion or count of equivalent paths. Where two fragments meet, a constant is per site, and is to be multiplied by both coverages. The adsorbate's atoms vibrate harmonically on a rigid slab, with imaginary modes and those under 50 cm⁻¹ raised to that, which understates the entropy of what is loosely bound.", "°C": [200, 300, 400], "forward": {"rev-vdW-DF2_zero_point_change_to_the_top_eV": -0.14, "rev-vdW-DF2_prefactor_over_the_top_at_300_°C_per_s": "4.0e+12", "log10_rate_constant_per_s": {"rev-vdW-DF2": [9.1, 9.8, 10.2], "r²SCAN+rVV10": [9.4, 10.0, 10.4], "optB88-vdW": [8.6, 9.3, 9.9], "RPBE": [8.7, 9.4, 9.9], "range": [0.8, 0.7, 0.5], "range_without_RPBE": [0.8, 0.7, 0.5]}}, "backward": {"rev-vdW-DF2_zero_point_change_to_the_top_eV": 0.0, "rev-vdW-DF2_prefactor_over_the_top_at_300_°C_per_s": "5.7e+12", "log10_rate_constant_per_s": {"rev-vdW-DF2": [5.6, 6.8, 7.7], "r²SCAN+rVV10": [4.8, 6.2, 7.2], "optB88-vdW": [4.8, 6.2, 7.2], "RPBE": [5.0, 6.3, 7.3], "range": [0.8, 0.6, 0.5], "range_without_RPBE": [0.8, 0.6, 0.5]}}}, "in_rev-vdW-DF2": {"apart": {"CH3CC*": "C to 4 Mo; C to 3 Mo", "CH2CC*": "C to 4 Mo; C to 3 Mo; C to 1 Mo", "H*": "H to 2 Mo"}, "along_the_path": {"before": {"eV_against_the_top_on_the_structures_mesh": -0.47, "parting_C3–H4_Å": 1.12, "bonded": "C to 4 Mo; C to 3 Mo"}, "top": {"eV_against_the_top_on_the_structures_mesh": 0.0, "parting_C3–H4_Å": 1.54, "bonded": "C to 4 Mo; C to 3 Mo; C to 1 Mo; H to 1 Mo"}, "after": {"eV_against_the_top_on_the_structures_mesh": -0.61, "parting_C3–H4_Å": 2.66, "bonded": "C to 4 Mo; C to 3 Mo; C to 1 Mo; H to 2 Mo"}}, "at_the_top": {"bonds_to_the_slab_Å": {"C1–Mo(s)": [2.09, 2.19, 2.33, 2.49], "C2–Mo(s)": [2.16, 2.25, 2.48], "C3–Mo(s)": [2.34], "H4–Mo(s)": [1.83]}, "own_bonds_Å": {"C1–C2": 1.42, "C2–C3": 1.45, "C3–H5": 1.1, "C3–H6": 1.1}, "bader_charge_e": -1.54, "bader_charges_e": {"C1": -0.82, "C2": -0.52, "C3": -0.12, "H4": -0.17, "H5": 0.05, "H6": 0.04}, "work_function_eV": {"clean": 4.45, "with_it": 4.31}, "d_band_centre_of_the_bonded_atoms_when_clean_eV": -0.19, "largest_move_of_a_slab_atom_Å": 0.13, "wavenumbers_cm-1": "1019i 145 196 286 338 383 427 455 584 878 914 1042 1062 1278 1384 1648 2937 3025", "structure_Å": "C1 0.00 0.00 0.22; C2 -1.24 -0.19 0.90; C3 -2.04 0.60 1.82; H4 -3.46 1.00 1.38; H5 -2.31 0.11 2.76; H6 -1.75 1.65 1.95; Mo(s) -1.28 0.49 -1.48; Mo(s) 0.77 -1.43 -1.44; Mo(s) 1.63 0.99 -0.63; Mo(s) -1.20 -2.17 0.02; Mo(s) -3.33 -0.28 0.08"}}, "run_times": ["a search for a fragment's poses with the learned potential PET-MAD (72 atoms): 346 s on 16 vCPUs (Intel Xeon).", "a search for a step's saddles with the learned potential PET-MAD (72 atoms): 1,747 s on 16 vCPUs (Intel Xeon).", "rev-vdW-DF2 search for a saddle and its ends in our DFT code, with the learned potential PET-MAD choosing the steps (72 atoms): 541 s on 16 vCPUs (AMD EPYC).", "rev-vdW-DF2 relaxation of a slab in our DFT code (66 atoms): 29 s on 16 vCPUs (AMD EPYC).", "rev-vdW-DF2 single point on a slab in our DFT code, with a search for lower electronic states, 3 runs (66 to 72 atoms): 16 to 809 s each on 16 vCPUs (AMD EPYC, Intel Xeon).", "r²SCAN+rVV10 single point on a slab in our DFT code, with a search for lower electronic states, 2 runs (66 to 72 atoms): 117 to 468 s each on 16 vCPUs (AMD EPYC, Intel Xeon).", "optB88-vdW single point on a slab in our DFT code, with a search for lower electronic states, 2 runs (66 to 72 atoms): 36 to 58 s each on 16 vCPUs (AMD EPYC).", "RPBE single point on a slab in our DFT code, with a search for lower electronic states, 2 runs (66 to 72 atoms): 34 to 88 s each on 16 vCPUs (AMD EPYC, Intel Xeon).", "searches for saddles and their ends with a learned potential, and not DFT (72 atoms): 19 s on one shared H100.", "rev-vdW-DF2 force constants of an adsorbate by finite differences in our DFT code (72 atoms): 514 s on 16 vCPUs (AMD EPYC)."]}